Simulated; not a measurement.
{"material": "amorphous In₇₆Ga₁₈Zn₆ oxide", "nominal_atomic_percent": {"Ga": 7.29, "In": 30.77, "O": 59.51, "Zn": 2.43}, "how_its_cells_were_made": "The learned potential PET-MAD-S 1.6 cooled 6 melts of about 100 atoms (starting temperature 3000 to 3800 K) at 67 to 220 K/ps, with its pressure corrected to DFT's, to 45% of their starting temperature, and then to 300 K in a few ps. VASP, in r²SCAN+rVV10 without spin, then relaxed each glass's atoms and volume at 0 K. Springs kept the hot anions from pairing. So fast a quench leaves more disorder than a real glass has, and the composition may really crystallise or unmix.", "cell": "Number 3 of 6. One cell's values scatter about the glass's.", "atoms_in_the_cell": {"Ga": 8, "In": 30, "O": 59, "Zn": 2}, "structure": {"method": "A learned potential's quench, last relaxed in r²SCAN+rVV10 by our DFT code.", "cubic_cell_side_angstrom": 10.944, "positions_angstrom": {"Ga": [[5.06, 1.38, 2.41], [1.82, 1.42, 3.39], [4.29, 2.76, 10.52], [0.01, 0.99, 5.86], [6.18, 7.18, 2.61], [0.95, 3.99, 3.7], [0.65, 9.16, 4.08], [9.77, 6.9, 9.68]], "In": [[10.09, 3.15, 8.09], [3.16, 6.66, 4.49], [9.52, 0.17, 9.77], [3.61, 4.52, 1.91], [7.58, 9.9, 1.97], [2.61, 10.07, 6.49], [8.44, 4.51, 2.27], [2.08, 2.96, 6.8], [0.51, 6.34, 6.38], [6.33, 6.62, 10.68], [0.16, 6.81, 1.43], [6.82, 8.96, 8.73], [4.86, 1.09, 5.62], [7.78, 3.56, 10.22], [1.56, 4.78, 9.59], [1.11, 8.72, 8.98], [3.96, 7.33, 8.17], [6.74, 1.22, 8.14], [0.57, 9.99, 0.99], [4.13, 10.25, 10.23], [3.31, 7.33, 0.44], [9.66, 9.17, 6.72], [6.18, 8.94, 5.41], [7.81, 6.08, 7.27], [6.02, 4.25, 4.54], [9.65, 1.55, 2.1], [5.26, 4.18, 7.84], [7.96, 1.3, 4.99], [8.83, 7.14, 4.29], [3.84, 9.6, 3.0]], "O": [[5.5, 8.4, 7.28], [0.6, 0.77, 2.18], [1.35, 5.47, 4.64], [2.13, 6.22, 1.76], [6.02, 2.57, 6.72], [2.31, 6.87, 9.54], [3.24, 4.05, 8.03], [3.35, 1.23, 10.14], [8.6, 9.99, 8.35], [9.48, 2.37, 6.14], [7.46, 8.67, 3.72], [6.11, 5.36, 6.3], [5.86, 2.88, 9.49], [0.47, 2.98, 9.79], [9.57, 10.81, 5.39], [0.62, 1.57, 7.54], [0.68, 9.74, 7.21], [1.18, 2.44, 4.93], [9.72, 6.1, 2.72], [4.92, 7.86, 3.79], [7.51, 5.17, 0.49], [9.25, 10.69, 0.8], [8.56, 1.85, 9.05], [6.05, 10.76, 9.47], [6.72, 0.06, 6.2], [3.22, 1.16, 6.79], [4.92, 8.25, 10.14], [10.63, 8.01, 5.16], [7.97, 7.23, 9.27], [4.15, 4.9, 3.93], [8.61, 2.85, 0.99], [7.97, 7.94, 6.27], [0.62, 10.73, 9.97], [3.25, 4.26, 10.78], [10.67, 5.61, 10.61], [10.22, 3.41, 3.23], [9.38, 5.65, 5.8], [7.03, 8.04, 1.19], [8.04, 0.67, 3.05], [10.82, 8.75, 2.47], [3.07, 9.42, 8.52], [5.51, 10.59, 1.86], [2.62, 7.21, 6.49], [5.43, 5.94, 8.91], [7.81, 3.34, 4.11], [0.67, 4.56, 7.5], [2.81, 9.37, 0.88], [1.27, 10.82, 4.75], [3.42, 0.69, 3.02], [2.12, 3.17, 2.59], [10.52, 7.39, 8.03], [7.11, 5.84, 3.46], [4.91, 6.29, 1.38], [8.52, 4.53, 8.49], [4.96, 2.82, 1.32], [4.3, 10.03, 5.17], [10.78, 8.25, 10.68], [2.31, 8.44, 3.8], [5.55, 2.12, 4.02]], "Zn": [[1.55, 1.44, 9.45], [9.4, 3.94, 5.03]]}}, "density": {"method": "The volume that VASP's r²SCAN+rVV10 gave after the learned potential's quench.", "known_error": "It was 4% from the measured density (root mean square) in 45 oxide glasses and dense films.", "g_per_cm3": 6.43}, "thermal_conductivity": {"method": "Calculated by the harmonic theory of Allen and Feldman, in r²SCAN+rVV10 without spin, by our plane-wave PAW DFT code. That relaxed the cell's atoms again at its volume, to 0.003 eV/Å, and found its force constants by perturbation theory, at 500 eV and Γ. They were interpolated to 4×4×4 wavevectors, with the long-ranged forces of the Born charges. A mode's diffusivity sums its couplings to the others by the heat flux, and we gave that sum's delta function a Gaussian's standard deviation of 0.97 meV, which is four spacings of the lower half of the modes. The modes have Bose–Einstein statistics, and the structure is frozen at every temperature. Anharmonicity, the long free paths of sound waves, any electrons' heat and a film's interfaces are left out.", "known_error": "It usually reads low, and it failed its check on films. For about 55 bulk oxide glasses at room temperature, it gave a median 0.8 of the measured value, and 0.65 to 1.1 for eight in ten. About a quarter of those were measured as diffusivities, which we multiplied by our own heat capacities. For 19 oxide and nitride films the median was 0.8 too, but that range was 0.5 to 1.6, and it predicted the changes between one laboratory's films no better than assuming none. In–Zn and In–Ga–Zn oxides read 0.45 to 0.75, and no oxide of Hf or Zr could be checked. Other temperatures are nearly unchecked, and the cold values can be much lower still, as Si₃N₄'s was at 100 K.", "at_300_k_w_per_m_k": 0.764, "along_x_y_and_z_at_300_k_w_per_m_k": [0.75, 0.794, 0.749], "by_temperature_w_per_m_k": {"100 K": 0.456, "150 K": 0.582, "200 K": 0.667, "250 K": 0.724, "300 K": 0.764, "400 K": 0.812, "500 K": 0.839, "600 K": 0.854}}, "dielectric_response": {"method": "Perturbation theory in r²SCAN+rVV10 by our DFT code, on a shifted 2×2×2 mesh, with the ions' part from the harmonic modes at Γ. One soft mode can dominate that part in a cell.", "known_error": "These weren't themselves checked against measurements. In 356 oxide cells both constants were a median 2% above those of a method in VASP, whose static constant erred by about 25% against measured oxides. That one was 1.6 to 1.8 times too high for five of nine films with much La or Zr, and only 0.4 to 0.6 of the four highest measured constants, those of Nb₂O₅, SrTa₂O₆, LaLuO₃ and a bismuth borate.", "electronic_dielectric_constant": 4.3, "static_dielectric_constant": 15.7, "mean_born_charges_e": {"Ga": 2.92, "In": 3.23, "O": -2.11, "Zn": 2.03}}, "notes_on_the_results": {"remarks": ["1 of the 6 melts showed Bragg peaks at first, and ended amorphous only when cooled again, faster."]}, "run_times": ["r²SCAN+rVV10 relaxation, perturbation theory with a field and Allen–Feldman sums in our DFT code (99 atoms): 712 s on 16 vCPUs (AMD EPYC)."]}